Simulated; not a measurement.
{"material": "Rh on 3C-SiC(110)", "family": "contacts to silicon carbide", "design": {"semiconductor": "3C-SiC", "face": "(110)", "contact": "Rh"}, "name": "Rh on 3C-SiC(110)", "semiconductor": "3C-SiC", "semiconductor_face": "(110)", "contact": "Rh", "contact_structure": "fcc", "contact_space_group": "Fm-3m", "spin": "none, so any magnetic order is left out", "terminating_element": null, "segregated_element": null, "method": "Periodic cells of alternating semiconductor and contact, each with two interfaces and its own orientation of the contact, which takes the strain. The learned potential PET-MAD chose each cell's endings and arrangement. Our DFT code then relaxed all but the semiconductor's middle in r²SCAN (PAW, 480 eV). A barrier joins r²SCAN's Fermi level to the bulk's HSE06 band edges through the electrostatic potential in that middle, with spin–orbit coupling in the valence edge. It and the interface energy are means of the cell's two interfaces. The interface energy is against the bulk semiconductor and the strained contact, whose strain energy is the learned potential's, at the chemical potentials given, which are in the middle of any range that is left free, and against the pure element for any added atoms. That with no reservoir has each cell at the potentials that favour it least, of those that the two crystals allow. A relaxation has settled once its forces are under 0.12 eV/Å and the next step promises under 0.03 eV, or once they are under 0.35 eV/Å and two steps have gained under 0.03 eV.", "check_against_measurements": {"summary": "This method failed its comparison with measurements on such contacts. Against 8 published barriers of cleanly laid or reacted contacts on bare 6H-SiC, it was 0.39 eV off (root mean square), and 0.18 eV too high on average. Seven more, on oxygen-covered 3C-SiC, were 0.71 eV too low. Over all 15, the difference between two contacts was 0.51 eV off, which is worse than the 0.41 eV of predicting none, and had the right sign in only 12 of 23 pairs that differ by 0.2 eV or more. Most compounds, and interface energies, are unchecked. The calculated gaps are 0.11 to 0.14 eV under the measured ones in Hara's thesis (Kyoto University). So these values are this method's, and aren't known to be a real contact's.", "properties": {}}, "notes": ["with one cell, the barrier is that of the arrangement found, and another search could give a different one", "every interface is clean and at 0 K; the search lets the outer 3 to 4 Å of each crystal mix, which for a reactive metal can take up most or all of the contact, as that may be only 11 Å thick", "the search is short and can miss the lowest arrangement, and the barriers have no image lowering or band bending", "the k-mesh is shifted to leave out the zone's centre, so states at a band's very edge aren't sampled; a negative barrier means that the Fermi level lies in the band, and its size is rough", "VASP supplied the band edges' small steps from the k-mesh to the true extrema, and the spin–orbit shift"], "electron_barrier_eV": 0.96, "hole_barrier_eV": 1.26, "hse06_band_gap_eV": 2.22, "interface_energy_J_per_m2": 0.76, "interface_energy_with_no_reservoir_J_per_m2": 1.26, "values_are": "means over the cells", "cells_without_a_result": 0, "barrier_standard_error_eV": 0.27, "barrier_standard_error_is": "from the 0.27 eV by which such a contact's cells usually scatter", "chemical_potentials_against_the_elements_eV": {"Si": -0.36, "C": -0.36, "Rh": 0.0}, "cells": [{"contact_face": "(110)", "contact_strains_percent": [-0.8, -0.8], "area_angstrom2": 40.2, "formula": "C36Rh39Si43", "electron_barrier_eV": 0.96, "hole_barrier_eV": 1.26, "interface_energy_J_per_m2": 0.76, "rough_electron_barriers_at_the_semiconductors_upper_and_lower_faces_from_the_field_in_its_middle_eV": [1.17, 0.75], "k_mesh": [6, 4, 1], "largest_force_eV_per_angstrom": 0.07, "relaxation_settled": true, "thickest_mixed_layer_angstrom": 1.4, "contact_atoms": 39, "contact_atoms_over_3.6_angstrom_from_the_semiconductors": 20, "structure_from_the_learned_potential": {"lattice_angstrom": [[3.079, 4.354, 0.0], [-6.157, 4.354, 0.0], [0.273, -1.925, 34.656]], "species": ["Rh", "Rh", "Rh", "Rh", "Rh", "Rh", "Rh", "Rh", "Si", "Rh", "Rh", "Rh", "Si", "Si", "Si", "Si", "C", "Si", "C", "Si", "C", "C", "Si", "C", "Si", "C", "Si", "Si", "C", "Si", "C", "Si", "C", "Si", "C", "Si", "C", "Si", "C", "Si", "C", "Si", "C", "Si", "C", "Si", "C", "Si", "C", "Si", "C", "Si", "C", "Si", "C", "Si", "C", "Si", "C", "Si", "C", "Si", "C", "Si", "C", "Si", "C", "Si", "C", "Si", "C", "Si", "C", "Si", "C", "C", "Si", "C", "Si", "Si", "C", "C", "Si", "C", "Si", "C", "Si", "Si", "Rh", "Si", "Rh", "Rh", "Rh", "Si", "Rh", "Rh", "Rh", "Rh", "Rh", "Rh", "Rh", "Rh", "Rh", "Rh", "Rh", "Rh", "Rh", "Rh", "Rh", "Rh", "Rh", "Rh", "Rh", "Rh", "Rh", "Rh", "Rh", "Rh"], "cartesian_positions_angstrom": [[0.378, 2.943, -14.141], [-1.155, 7.23, -13.976], [1.859, 5.166, -13.98], [-2.707, 5.133, -13.895], [-5.107, 4.989, -12.872], [-0.291, 4.998, -12.562], [-3.618, 7.316, -12.41], [-2.39, 3.194, -12.102], [0.034, 2.747, -11.882], [-1.228, 1.012, -10.859], [-1.909, 5.873, -10.713], [-4.603, 5.696, -10.486], [-2.855, 8.086, -10.16], [-3.199, 3.965, -10.119], [-0.11, 4.508, -10.0], [-1.495, 2.108, -8.604], [-0.038, 3.331, -8.482], [-1.557, 6.498, -8.451], [-3.056, 3.182, -8.445], [1.52, 2.23, -8.413], [-3.068, 7.594, -8.356], [-1.529, 1.09, -6.969], [-3.081, 4.336, -6.947], [-1.546, 5.417, -6.919], [-0.003, 4.365, -6.926], [-4.62, 5.444, -6.914], [0.006, 0.016, -6.911], [-1.546, 6.531, -5.388], [-3.082, 3.261, -5.394], [-4.612, 6.534, -5.38], [-3.079, 7.623, -5.375], [-1.538, 2.178, -5.411], [0.004, 3.266, -5.392], [-3.079, 4.354, -3.848], [-1.539, 5.442, -3.848], [-6.157, 4.354, -3.848], [-4.618, 5.442, -3.848], [0.0, 4.354, -3.848], [-1.539, 1.088, -3.848], [-1.539, 6.531, -2.309], [-3.079, 3.265, -2.309], [-4.618, 6.531, -2.309], [-3.079, 7.619, -2.309], [-1.539, 2.177, -2.309], [0.0, 3.265, -2.309], [-3.079, 4.354, -0.77], [-1.539, 5.442, -0.77], [-6.157, 4.354, -0.77], [-4.618, 5.442, -0.77], [0.0, 4.354, -0.77], [-1.539, 1.088, -0.77], [-1.539, 6.531, 0.77], [-3.079, 3.265, 0.77], [-4.618, 6.531, 0.77], [-3.079, 7.619, 0.77], [-1.539, 2.177, 0.77], [0.0, 3.265, 0.77], [-3.079, 4.354, 2.309], [-1.539, 5.442, 2.309], [-6.157, 4.354, 2.309], [-4.618, 5.442, 2.309], [0.0, 4.354, 2.309], [-1.539, 1.088, 2.309], [-1.539, 6.531, 3.848], [-3.079, 3.265, 3.848], [-4.618, 6.531, 3.848], [-3.079, 7.619, 3.848], [-1.539, 2.177, 3.848], [0.0, 3.265, 3.848], [-3.079, 4.352, 5.376], [-1.548, 5.441, 5.381], [-6.155, 4.365, 5.408], [-4.607, 5.447, 5.381], [-0.002, 4.352, 5.402], [-1.541, 1.088, 5.395], [-3.1, 3.236, 6.881], [1.56, 2.199, 6.912], [0.01, 3.227, 6.926], [-1.549, 6.526, 6.936], [-1.548, 2.164, 6.971], [-3.07, 7.656, 6.979], [-1.522, 5.312, 8.338], [-3.089, 4.321, 8.408], [-4.575, 5.49, 8.444], [0.055, 4.288, 8.489], [-1.578, 1.117, 8.513], [0.017, 0.082, 8.575], [-4.452, 6.549, 10.026], [-2.555, 2.709, 10.062], [-1.342, 5.62, 10.154], [-2.328, 7.689, 10.592], [-0.072, 3.443, 10.779], [-3.287, 5.04, 11.333], [1.348, 5.268, 11.468], [0.441, 1.108, 12.311], [2.086, 3.17, 12.52], [-0.907, 5.398, 12.528], [-2.327, 3.109, 12.655], [-1.7, 7.603, 13.74], [-0.123, 3.188, 13.927], [1.406, 5.336, 13.974], [-3.209, 5.364, 13.946], [2.202, 3.173, 15.24], [-0.913, 5.387, 15.264], [0.651, 1.012, 15.201], [-2.452, 3.192, 15.278], [-3.204, 5.37, 16.609], [-0.136, 3.195, 16.609], [-1.668, 7.55, 16.566], [1.398, 5.37, 16.63], [-2.443, 3.206, 17.986], [0.636, 1.008, 17.87], [-0.903, 5.364, 17.961], [2.174, 3.191, 17.951], [1.384, 5.384, 19.336], [-1.655, 7.556, 19.213], [-0.131, 3.182, 19.312], [-3.176, 5.379, 19.353]]}, "structure_relaxed_in_r2scan": {"lattice_angstrom": [[3.079, 4.354, 0.0], [-6.157, 4.354, 0.0], [0.342, -1.886, 34.622]], "species": ["Rh", "Rh", "Rh", "Rh", "Rh", "Rh", "Rh", "Rh", "Si", "Rh", "Rh", "Rh", "Si", "Si", "Si", "Si", "C", "Si", "C", "Si", "C", "C", "Si", "C", "Si", "C", "Si", "Si", "C", "Si", "C", "Si", "C", "Si", "C", "Si", "C", "Si", "C", "Si", "C", "Si", "C", "Si", "C", "Si", "C", "Si", "C", "Si", "C", "Si", "C", "Si", "C", "Si", "C", "Si", "C", "Si", "C", "Si", "C", "Si", "C", "Si", "C", "Si", "C", "Si", "C", "Si", "C", "Si", "C", "C", "Si", "C", "Si", "Si", "C", "C", "Si", "C", "Si", "C", "Si", "Si", "Rh", "Si", "Rh", "Rh", "Rh", "Si", "Rh", "Rh", "Rh", "Rh", "Rh", "Rh", "Rh", "Rh", "Rh", "Rh", "Rh", "Rh", "Rh", "Rh", "Rh", "Rh", "Rh", "Rh", "Rh", "Rh", "Rh", "Rh", "Rh", "Rh"], "cartesian_positions_angstrom": [[0.309, 2.927, -14.112], [-1.232, 7.208, -13.935], [1.798, 5.144, -14.017], [-2.78, 5.098, -13.905], [-5.191, 5.019, -12.833], [-0.307, 4.973, -12.516], [-3.613, 7.292, -12.462], [-2.427, 3.173, -12.115], [0.02, 2.757, -11.852], [-1.199, 0.998, -10.894], [-1.903, 5.908, -10.715], [-4.562, 5.73, -10.498], [-2.848, 8.096, -10.134], [-3.168, 3.985, -10.113], [-0.089, 4.574, -9.965], [-1.501, 2.115, -8.588], [-0.027, 3.324, -8.504], [-1.551, 6.508, -8.445], [-3.054, 3.192, -8.442], [1.533, 2.219, -8.408], [-3.065, 7.597, -8.341], [-1.527, 1.091, -6.962], [-3.074, 4.341, -6.939], [-1.539, 5.419, -6.92], [0.002, 4.363, -6.925], [-4.618, 5.443, -6.911], [0.004, 0.021, -6.894], [-1.542, 6.532, -5.386], [-3.081, 3.263, -5.394], [-4.61, 6.535, -5.376], [-3.076, 7.621, -5.372], [-1.538, 2.18, -5.408], [0.007, 3.265, -5.395], [-3.079, 4.354, -3.848], [-1.539, 5.442, -3.848], [-6.157, 4.354, -3.848], [-4.618, 5.442, -3.848], [0.0, 4.354, -3.848], [-1.539, 1.088, -3.848], [-1.539, 6.531, -2.309], [-3.079, 3.265, -2.309], [-4.618, 6.531, -2.309], [-3.079, 7.619, -2.309], [-1.539, 2.177, -2.309], [0.0, 3.265, -2.309], [-3.079, 4.354, -0.77], [-1.539, 5.442, -0.77], [-6.157, 4.354, -0.77], [-4.618, 5.442, -0.77], [0.0, 4.354, -0.77], [-1.539, 1.088, -0.77], [-1.539, 6.531, 0.77], [-3.079, 3.265, 0.77], [-4.618, 6.531, 0.77], [-3.079, 7.619, 0.77], [-1.539, 2.177, 0.77], [0.0, 3.265, 0.77], [-3.079, 4.354, 2.309], [-1.539, 5.442, 2.309], [-6.157, 4.354, 2.309], [-4.618, 5.442, 2.309], [0.0, 4.354, 2.309], [-1.539, 1.088, 2.309], [-1.539, 6.531, 3.848], [-3.079, 3.265, 3.848], [-4.618, 6.531, 3.848], [-3.079, 7.619, 3.848], [-1.539, 2.177, 3.848], [0.0, 3.265, 3.848], [-3.083, 4.348, 5.377], [-1.552, 5.436, 5.376], [-6.156, 4.366, 5.403], [-4.609, 5.444, 5.378], [-0.005, 4.352, 5.401], [-1.544, 1.085, 5.394], [-3.106, 3.235, 6.888], [1.554, 2.195, 6.899], [0.004, 3.223, 6.93], [-1.549, 6.521, 6.918], [-1.555, 2.163, 6.962], [-3.074, 7.649, 6.974], [-1.531, 5.301, 8.32], [-3.091, 4.299, 8.432], [-4.584, 5.489, 8.434], [0.044, 4.285, 8.486], [-1.592, 1.108, 8.506], [0.007, 0.086, 8.545], [-4.483, 6.537, 10.012], [-2.55, 2.723, 10.146], [-1.319, 5.683, 10.099], [-2.318, 7.735, 10.584], [-0.052, 3.447, 10.821], [-3.225, 5.12, 11.296], [1.406, 5.293, 11.478], [0.517, 1.113, 12.37], [2.125, 3.2, 12.524], [-0.877, 5.442, 12.515], [-2.363, 3.2, 12.687], [-1.694, 7.607, 13.804], [-0.121, 3.218, 13.896], [1.424, 5.371, 13.946], [-3.196, 5.38, 13.926], [2.193, 3.196, 15.234], [-0.9, 5.4, 15.253], [0.656, 1.036, 15.214], [-2.44, 3.205, 15.286], [-3.2, 5.388, 16.601], [-0.125, 3.206, 16.601], [-1.67, 7.565, 16.576], [1.397, 5.386, 16.616], [-2.438, 3.216, 17.962], [0.64, 1.022, 17.876], [-0.898, 5.383, 17.949], [2.18, 3.206, 17.935], [1.389, 5.403, 19.303], [-1.662, 7.555, 19.235], [-0.127, 3.2, 19.298], [-3.179, 5.377, 19.321]]}}], "notes_on_the_results": {"notes": ["the search could add or remove atoms at the chemical potentials given, as if from a reservoir, and the interface energy includes what that gained; had the two crystals been their only source, with pure elements left over, the same cells would give 1.26 J/m², or less if those elements reacted in turn"]}, "run_times": ["structure search with the learned potential PET-MAD, 2 runs (118 atoms): 512 to 801 s each on 16 vCPUs (AMD EPYC, Intel Xeon).", "r²SCAN relaxation in our DFT code (118 atoms): 140 s on 16 vCPUs (Intel Xeon).", "r²SCAN single point in our DFT code (118 atoms): 802 s on 16 vCPUs (Intel Xeon)."]}